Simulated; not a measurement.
{"property": "formation energy and charge levels of a defect in a 2D semiconductor or insulator", "host": "monolayer SnO (litharge type)", "formula": "SnO", "defect": "an adatom of Cu", "symbol": "Cu_ad", "series": ["Adatoms on monolayer SnO, with what is put in changing", "Monolayers with Cu as an adatom, with the host changing"], "method": "Plane-wave PAW DFT in our DFT code, on a free-standing monolayer that repeats only in its plane, with no symmetry and no vibrations. r²SCAN+rVV10 made 77 rough relaxations in a cell of 64 sites at one k-point, from different sites, remade bonds, random moves and net spins, and from the lowest neutral shapes among 120 relaxations in a learned potential. The search had no starts from the learned potential PET-MAD. In 3,051 other cases its starts gave a neutral form over 0.1 eV (4% of a typical gap) below the other first starts' in 1.0%, and such a form of another defect in 2.4%. That test covered only neutral states. r²SCAN+rVV10 relaxed the lowest few at each charge in the main cell of 100 sites at Γ, and HSE06, which has no dispersion here, relaxed the lowest few of those, and each charge's shape at the next. r²SCAN+rVV10 also tried HSE06's lowest. rev-vdW-DF2 relaxed only r²SCAN+rVV10's lowest, or failing that HSE06's. Each of these three functionals has its own lattice, which is held. Forces were brought under 0.025 eV/Å. The charges from −2 to +2 were tried. The screened hybrid is a single point on HSE06's structure. It is r²SCAN with a share of exact exchange that follows the sheet's calculated screening, from 21% at short range to 100% at long range. Spin–orbit coupling is only in the values that name it, which are single points with any moment along the normal. Each listed charge's lowest state in the main cell was tested by our DFT code's search for lower electronic states. A charged cell is corrected to a lone defect by our own form of the dielectric-slab correction (after Komsa and others, Phys. Rev. X 4, 031044), with r²SCAN+rVV10's static polarisabilities and the far atoms' potentials.", "lab_check_and_known_error": "This kind missed its lab check for levels, sites and ionisation energies, and passed it for the type of doping. The levels were measured by tunnelling in Mo and W dichalcogenides on substrates, while these sheets are free, and are themselves uncertain by 0.1 to 0.35 eV. With spin–orbit shifts added, HSE06's one-electron levels missed 21 measured depths by 0.30 eV on average (14% of the gap, against a mark of 10%), mostly by being shallower, and ordered 87% of clearly different pairs rightly. Its charge transition levels missed 12 by 0.29 eV (15%), the screened hybrid's by 0.27 (14%), and both ordered only 55% rightly. HSE06 had the measured type of doping in 24 of 26 cases, and the site, shape or spin in 10 of 14, some of them measured on thicker crystals, and two hosts' ionisation energies missed by 3% on average. Before doubtful measurements were set aside those were 25 of 29, 10 of 15 and, for three hosts, 6%. No formation energy was checked against a measurement. In r²SCAN+rVV10, and mostly in Mo and W dichalcogenides, a cell about twice as large moved formation energies and levels by 0.02 eV on average (under 1% of the mean energy or gap), though a shallow carrier's can move by 0.2. In that functional VASP repeated 49 formation energies to 0.02 eV on average (0.7% of their mean size), and 99 levels to under 0.01 eV (0.3% of the gap). In 59 cases from across this kind, a search with three times the starts found an HSE06 state that was over 0.1 eV lower (4% of a typical gap) at 10 of 195 charges, by up to 0.85 eV, though at none in a Mo or W dichalcogenide.", "definitions": "A defect counts as named while its guests stay near their sites and no other atom leaves its own by most of a bond. Other defects of the same atoms, such as swaps, weren't searched in full. Charge transition levels are thermodynamic, between the lowest shapes and spins found at each charge, and include the weakly screened energy of charging a sheet in vacuum. Of the band gaps, only the screened hybrid's and G₀W₀'s have that energy too, so a level just beyond another method's edge (a negative depth) can be inside a free sheet's gap. The screened hybrid's depths can be a few tenths of an eV too large, as its gap is mostly wider than G₀W₀'s and lacks spin–orbit coupling. A substrate or a dielectric would narrow the gap, and make donors and acceptors shallower. A carrier spreads over the cell if its mean weight on the outer half of the atoms is over 60% of that on all. A charge that is only such a carrier isn't counted, and a method that doesn't hold a charge has no value for its levels. A defect that is positive at mid-gap acts as a donor, and one that is negative as an acceptor, while a neutral one may still be a deep trap. There two charges are given where a level lies within 0.1 eV, and a neutral defect's spread carrier counts as given up. The screening length is 2π times the in-plane polarisability. One-electron levels are Kohn–Sham eigenvalues above that method's valence band, aligned by the far atoms with no charge correction. They're among the ten bands on either side of the last filled one, less those that spread over the cell. Without spin or spin–orbit coupling each holds two electrons. HSE06's solid reservoirs have r²SCAN+rVV10's cells, which are scaled to its own minimum unless they hold layers, chains or molecules. In a limit that is rich in one of the host's elements, the monolayer sets the other's, and no further compound is considered. A method in which the monolayer is unstable against its elements has no such limits. Heights count from the bent sheet, and nearest atoms are in Å from the defect's middle, with z along the normal. Moments are Hirshfeld's. A small v is a vacancy.", "notes": ["The defects' structures include a slight distortion of the whole sheet.", "Cu_ad(+2) bends or strains the whole cell, so its energy depends on the cell's size.", "Cu_ad(-2) is counted, in r²SCAN+rVV10 and the runs that start from it, with another shape. There: One Cu lies 1.39 Å beyond the sheet's outer plane of atoms, in line with a site of Sn on the sheet's far side along the normal, with 4 Sn at 2.55, 2.69 and 2.90 (×2) Å. Of the host's atoms, these have drawn apart: O–Sn from 2.21 to 3.32 Å and O–Sn from 2.21 to 3.44 Å. The sheet bends by 0.1 Å across the cell.", "In the screened hybrid the charge +2 isn't listed as stable, since it's the lowest only at Fermi levels where the perfect sheet itself traps carriers, or within 0.05 eV of those.", "In the screened hybrid the charge -2 isn't listed as stable, since it's the lowest only at Fermi levels where the perfect sheet itself traps carriers, or within 0.05 eV of those."], "host_values": {"lattice_constants_Å": {"HSE06": [3.778], "r²SCAN+rVV10": [3.755], "rev-vdW-DF2": [3.815]}, "bonds_in_HSE06_Å": {"Sn–O": [2.22]}, "band_gap_eV": {"HSE06": 3.99, "screened hybrid": 5.62, "r²SCAN+rVV10": 3.42, "rev-vdW-DF2": 3.05, "r²SCAN+rVV10 with spin–orbit coupling": 3.41, "G₀W₀ from r²SCAN, on HSE06's structure": 5.5}, "valence_band_from_the_vacuum_eV": {"HSE06": -6.1, "screened hybrid": -7.05, "r²SCAN+rVV10": -5.85, "rev-vdW-DF2": -5.58, "r²SCAN+rVV10 with spin–orbit coupling": -5.86}, "static_screening_length_in_r²SCAN+rVV10_Å": 35.6, "carriers_trapped_by_the_perfect_sheet": {"about": "In the same cells and methods, the sheet with no defect was searched for a pair of holes or of electrons that traps itself, from joined atoms and broken bonds, and in HSE06 for a single carrier, from a few distortions. A positive depth means that they are lower trapped than in the band, and a negative one that the state is metastable. No barrier to trapping was calculated, and none of this was checked against a measurement.", "states": [{"carriers": "an electron", "structure_in_HSE06": "Of the host's atoms, these have drawn apart: O–Sn from 2.22 to 3.40 Å (×2). The sheet bends by 0.2 Å across the cell. The largest moment is 0.62 μB, on Sn.", "transition": "(0/-1)", "below_the_conduction_band_eV": {"HSE06": 0.28, "screened hybrid": 0.99}}, {"carriers": "two electrons", "structure_in_HSE06": "Of the host's atoms, these have drawn together: Sn–Sn from 3.78 to 2.96 Å. Of the host's atoms, these have drawn apart: O–Sn from 2.22 to 3.37 Å (×2) and O–Sn from 2.22 to 3.41 Å (×2). The sheet bends by 0.2 Å across the cell.", "transition": "(0/-2)", "below_the_conduction_band_eV": {"HSE06": 0.14, "screened hybrid": 0.84, "r²SCAN+rVV10": -0.21}}, {"carriers": "a hole", "structure_in_HSE06": "No bond is made or broken. The largest moment is 0.52 μB, on Sn.", "transition": "(+1/0)", "above_the_valence_band_eV": {"HSE06": 0.01, "screened hybrid": 0.78}}, {"carriers": "two holes", "structure_in_HSE06": "One O lies 0.25 Å from the sheet's middle plane, with 1 O at 1.45 Å and 2 Sn at 2.18 and 2.20 Å. A site of O is empty, and around it Sn–Sn is 3.74, 3.85, 3.89, 4.02, 4.16 and 4.33 Å, against 3.54 and 3.78 Å in the perfect sheet. Of the host's atoms, these have drawn apart: O–Sn from 2.22 to 2.68 Å and O–Sn from 2.22 to 2.90 Å. The sheet bends by 0.3 Å across the cell.", "transition": "(+2/0)", "above_the_valence_band_eV": {"HSE06": -1.02, "screened hybrid": -0.39, "r²SCAN+rVV10": -1.55}}]}, "formation_energy_eV_per_formula_unit": {"HSE06": -2.35, "r²SCAN+rVV10": -2.63, "rev-vdW-DF2": -2.62}}, "formation_energy_when_neutral_eV": {"from fcc Cu": {"HSE06": 2.15, "r²SCAN+rVV10": 2.55, "rev-vdW-DF2": 2.32}}, "energy_released_as_the_free_neutral_atom_joins_the_sheet_eV": {"HSE06": 0.93, "r²SCAN+rVV10": 1.59, "rev-vdW-DF2": 1.28}, "charge_with_the_Fermi_level_at_mid_gap": {"HSE06": "+1 or 0", "screened hybrid": "+1", "r²SCAN+rVV10": "0", "rev-vdW-DF2": "0"}, "charges_stable_within_the_gap": {"HSE06": [1, 0, -1], "screened hybrid": [1, 0, -1]}, "charge_transition_levels": [{"transition": "(+2/+1)", "caution": "Some of these results are doubtful; see the notes after them.", "from_the_vacuum_eV": {"HSE06": -6.72, "screened hybrid": -6.99, "r²SCAN+rVV10": -6.6, "rev-vdW-DF2": -6.58, "r²SCAN+rVV10 with spin–orbit coupling": -6.61}, "above_the_valence_band_eV": {"HSE06": -0.62, "screened hybrid": 0.07, "r²SCAN+rVV10": -0.75, "rev-vdW-DF2": -0.99, "r²SCAN+rVV10 with spin–orbit coupling": -0.75}, "below_the_conduction_band_eV": {"HSE06": 4.61, "screened hybrid": 5.55, "r²SCAN+rVV10": 4.16, "rev-vdW-DF2": 4.04, "r²SCAN+rVV10 with spin–orbit coupling": 4.15}, "notes_on_the_results": {"caution": ["In HSE06 and the screened hybrid the perfect sheet's own level for trapped holes is deeper than this one or within 0.2 eV of it, so in this step the defect holds them little better, if at all. At the charge +2 the carrier is lower when spread over the cell in HSE06, where a higher state that holds it is counted."]}}, {"transition": "(+1/0)", "from_the_vacuum_eV": {"HSE06": -4.03, "screened hybrid": -4.11, "r²SCAN+rVV10": -4.34, "rev-vdW-DF2": -4.33, "r²SCAN+rVV10 with spin–orbit coupling": -4.35}, "above_the_valence_band_eV": {"HSE06": 2.07, "screened hybrid": 2.94, "r²SCAN+rVV10": 1.51, "rev-vdW-DF2": 1.26, "r²SCAN+rVV10 with spin–orbit coupling": 1.51}, "below_the_conduction_band_eV": {"HSE06": 1.92, "screened hybrid": 2.68, "r²SCAN+rVV10": 1.91, "rev-vdW-DF2": 1.79, "r²SCAN+rVV10 with spin–orbit coupling": 1.9}}, {"transition": "(0/-1)", "from_the_vacuum_eV": {"HSE06": -3.82, "screened hybrid": -3.92, "r²SCAN+rVV10": -3.84, "rev-vdW-DF2": -3.85, "r²SCAN+rVV10 with spin–orbit coupling": -3.86}, "above_the_valence_band_eV": {"HSE06": 2.28, "screened hybrid": 3.13, "r²SCAN+rVV10": 2.01, "rev-vdW-DF2": 1.73, "r²SCAN+rVV10 with spin–orbit coupling": 2.0}, "below_the_conduction_band_eV": {"HSE06": 1.71, "screened hybrid": 2.49, "r²SCAN+rVV10": 1.41, "rev-vdW-DF2": 1.32, "r²SCAN+rVV10 with spin–orbit coupling": 1.41}}, {"transition": "(-1/-2)", "from_the_vacuum_eV": {"HSE06": -1.67, "screened hybrid": -1.8, "r²SCAN+rVV10": -1.8, "r²SCAN+rVV10 with spin–orbit coupling": -1.83}, "above_the_valence_band_eV": {"HSE06": 4.42, "screened hybrid": 5.26, "r²SCAN+rVV10": 4.05, "r²SCAN+rVV10 with spin–orbit coupling": 4.03}, "below_the_conduction_band_eV": {"HSE06": -0.43, "screened hybrid": 0.36, "r²SCAN+rVV10": -0.63, "r²SCAN+rVV10 with spin–orbit coupling": -0.63}, "notes_on_the_results": {"caution": ["In HSE06 and the screened hybrid the perfect sheet's own level for trapped electrons is deeper than this one or within 0.2 eV of it, so in this step the defect holds them little better, if at all. At the charge -2, r²SCAN+rVV10 has another shape or spin than HSE06, and rev-vdW-DF2 starts from that."]}}], "agreement_of_the_methods": "HSE06, r²SCAN+rVV10 and rev-vdW-DF2 agree on the sign of the formation energy from the elements, and span 0.40 eV, or 16% of the largest. HSE06, screened hybrid, r²SCAN+rVV10 and rev-vdW-DF2 disagree on its charge at mid-gap, though a level lies close to there. From the vacuum, the 4 functionals' (+2/+1) levels span 0.41 eV, or 10% of HSE06's gap. From the vacuum, the 4 functionals' (+1/0) levels span 0.31 eV, or 8% of HSE06's gap. From the vacuum, the 4 functionals' (0/-1) levels span 0.10 eV, or 3% of HSE06's gap. From the vacuum, the 3 functionals' (-1/-2) levels span 0.13 eV, or 3% of HSE06's gap.", "states": [{"charge": 2, "method": "HSE06", "net_spin_μB": 1, "structure": "One Cu lies 1.14 Å beyond the sheet's outer plane of atoms, in line with a site of Sn on the sheet's far side along the normal, with 4 Sn at 2.69 Å. The sheet bends by 0.8 Å across the cell.", "largest_moments_μB": ["Sn 0.14", "Sn 0.14", "Sn 0.14", "Sn 0.14", "Cu 0.13"], "Bader_charges_e": ["Cu +0.12"], "one_electron_levels_in_the_gap_eV": {"HSE06": ["0.23: up, filled, 60% on Sn, 31% on O, 9% on Cu", "2.95: up, empty, 48% on Sn, 28% on O, 24% on Cu", "3.71: up, empty, 42% on Sn, 34% on Cu, 24% on O", "3.84 (×2): up, empty, 68% on Sn, 30% on O", "1.11: down, empty, 58% on Sn, 27% on O, 15% on Cu", "3.14: down, empty, 48% on Sn, 29% on O, 22% on Cu", "3.72: down, empty, 42% on Sn, 34% on Cu, 23% on O"], "r²SCAN+rVV10 with spin–orbit coupling": ["0.11: filled", "0.55: empty", "2.16: empty", "2.36: empty", "3.13 (×2): empty", "3.22 (×3): empty", "3.24: empty", "3.36: empty"]}, "charge_correction_eV": 3.03, "nearest_atoms": ["Cu 0.00 0.00 1.55", "Sn 1.58 1.76 0.28", "Sn -1.76 1.58 0.27", "Sn 1.76 -1.58 0.28", "Sn -1.58 -1.76 0.28", "O 0.13 -1.86 -1.09", "O -1.86 -0.13 -1.09", "O 1.86 0.13 -1.09", "O -0.12 1.86 -1.10"]}, {"charge": 1, "method": "HSE06", "net_spin_μB": 0, "structure": "One Cu lies 1.69 Å beyond the sheet's outer plane of atoms, in line with a site of O along the normal, with 2 Sn at 2.52 Å. The sheet bends by 0.2 Å across the cell.", "Bader_charges_e": ["Cu +0.15"], "one_electron_levels_in_the_gap_eV": {"HSE06": ["3.08: empty, 54% on Cu, 28% on Sn, 18% on O", "3.54: empty, 45% on Sn, 31% on Cu, 24% on O", "3.86: empty, 62% on Sn, 27% on O, 11% on Cu"], "r²SCAN+rVV10 with spin–orbit coupling": ["2.49 (×2): empty", "2.90 (×2): empty", "3.26 (×2): empty"]}, "charge_correction_eV": 0.81, "nearest_atoms": ["Cu 0.00 0.00 2.64", "Sn -0.09 -1.72 0.80", "Sn 0.08 1.73 0.80", "O 0.00 0.01 -0.53", "O 1.84 -1.86 -0.11", "O -1.85 1.87 -0.11", "O 2.01 1.70 -0.16", "O -2.01 -1.69 -0.17"], "next_states_found": [{"higher_by_eV": {"HSE06": 0.16}, "net_spin_μB": 0, "structure": "One Cu lies 1.28 Å beyond the sheet's outer plane of atoms, in line with a site of Sn on the sheet's far side along the normal, with 4 Sn at 2.79 Å. The sheet bends by 0.5 Å across the cell."}]}, {"charge": 0, "method": "HSE06", "net_spin_μB": 1, "structure": "One Cu lies 1.43 Å beyond the sheet's outer plane of atoms, in line with a site of Sn on the sheet's far side along the normal, with 4 Sn at 2.76, 2.89, 2.96 and 3.08 Å. The sheet bends by 0.2 Å across the cell.", "largest_moments_μB": ["Cu 0.35", "Sn 0.10", "Sn 0.10", "Sn 0.10", "Sn 0.10"], "Bader_charges_e": ["Cu -0.07"], "one_electron_levels_in_the_gap_eV": {"HSE06": ["0.05: up, filled, 57% on Sn, 37% on O, 5% on Cu", "1.83: up, filled, 41% on Sn, 36% on Cu, 23% on O", "3.83 (×2): up, empty, 66% on Sn, 27% on O, 8% on Cu", "3.93: up, empty, 58% on Sn, 24% on O, 18% on Cu", "0.13: down, filled, 55% on Sn, 32% on O, 14% on Cu", "2.68: down, empty, 41% on Sn, 37% on Cu, 23% on O", "3.91: down, empty, 68% on Sn, 28% on O"], "r²SCAN+rVV10 with spin–orbit coupling": ["0.23: filled", "0.36: filled", "1.60: filled", "2.09: empty", "3.22: empty", "3.25: empty", "3.33: empty"]}, "nearest_atoms": ["Cu 0.00 0.00 2.41", "Sn 1.67 -1.64 0.95", "Sn -1.86 -1.68 0.97", "Sn 1.78 1.89 0.99", "Sn -1.91 1.97 1.01", "O -0.13 -1.70 -0.36", "O 1.79 0.16 -0.34", "O -0.09 2.05 -0.20", "O -2.00 0.19 -0.24"]}, {"charge": -1, "method": "HSE06", "net_spin_μB": 0, "structure": "One Cu lies 1.49 Å beyond the sheet's outer plane of atoms, in line with a site of Sn on the sheet's far side along the normal, with 4 Sn at 2.60, 2.74 and 3.06 (×2) Å. Of the host's atoms, these have drawn apart: O–Sn from 2.22 to 3.41 Å (×2).", "Bader_charges_e": ["Cu -0.27"], "one_electron_levels_in_the_gap_eV": {"HSE06": ["0.09: filled, 59% on Sn, 40% on O", "0.19: filled, 59% on Sn, 39% on O", "1.45: filled, 52% on Sn, 29% on Cu, 19% on O", "3.71: empty, 67% on Sn, 24% on O, 8% on Cu", "3.79: empty, 60% on Sn, 23% on O, 17% on Cu", "3.87: empty, 59% on Sn, 22% on O, 19% on Cu"], "r²SCAN+rVV10 with spin–orbit coupling": ["0.12 (×2): filled", "0.17 (×2): filled", "0.26 (×2): filled", "1.25 (×2): filled", "3.12 (×2): empty", "3.22 (×2): empty"]}, "charge_correction_eV": 0.71, "nearest_atoms": ["Cu 0.00 0.00 2.69", "Sn -1.71 1.71 1.71", "Sn 1.59 -1.59 1.12", "Sn -1.97 -1.80 1.19", "Sn 1.80 1.97 1.19", "O -0.24 -1.66 -0.14", "O 1.66 0.24 -0.14", "O -0.20 2.18 0.22", "O -2.17 0.20 0.22"]}, {"charge": -2, "method": "HSE06", "net_spin_μB": 1, "structure": "One Sn lies 1.00 Å outwards and 0.46 Å sideways from a site of Sn, with 1 O at 2.25 Å, 1 Cu at 2.58 Å and 1 Sn at 3.31 Å. From it, that site's other neighbours are 3 O at 3.13, 3.36 and 3.90 Å. One Cu lies 1.57 Å beyond the sheet's outer plane of atoms, in line with a site of Sn on the sheet's far side along the normal, with 4 Sn at 2.58, 2.74, 3.01 and 3.07 Å. The sheet bends by 0.2 Å across the cell.", "largest_moments_μB": ["Sn 0.60", "Sn 0.10"], "Bader_charges_e": ["Sn +0.37", "Cu -0.29"], "one_electron_levels_in_the_gap_eV": {"HSE06": ["0.02: up, filled, 64% on Sn, 35% on O", "0.11: up, filled, 59% on Sn, 36% on O", "0.18: up, filled, 60% on Sn, 39% on O", "0.25: up, filled, 59% on Sn, 39% on O", "1.44: up, filled, 55% on Sn, 27% on Cu, 18% on O", "2.32: up, filled, 77% on Sn, 17% on O, 6% on Cu", "3.68: up, empty, 59% on Sn, 26% on Cu, 15% on O", "3.81: up, empty, 63% on Sn, 24% on O, 13% on Cu", "0.03: down, filled, 64% on Sn, 35% on O", "0.13: down, filled, 59% on Sn, 36% on O, 5% on Cu", "0.20: down, filled, 59% on Sn, 39% on O", "0.26: down, filled, 59% on Sn, 39% on O", "1.58: down, filled, 54% on Sn, 28% on Cu, 18% on O", "3.59: down, empty, 71% on Sn, 19% on O, 10% on Cu", "3.73: down, empty, 62% on Sn, 22% on Cu, 15% on O", "3.86: down, empty, 64% on Sn, 24% on O, 12% on Cu"], "r²SCAN+rVV10 with spin–orbit coupling": ["0.03 (×2): filled", "0.19 (×3): filled", "0.21: filled", "0.30 (×2): filled", "1.21: filled", "1.31: filled", "2.53: filled", "3.19 (×2): empty", "3.27: empty", "3.31: empty", "3.36 (×2): empty"]}, "charge_correction_eV": 2.95, "nearest_atoms": ["Sn 0.70 -0.32 2.08", "Cu -1.36 1.10 2.69", "O 0.80 0.95 0.23", "O -1.31 -1.00 -0.23", "O 2.91 -1.01 -0.36", "Sn -2.87 2.78 1.14", "O 0.76 -3.13 -0.64", "Sn -2.97 -0.84 1.05", "Sn 0.70 2.89 1.28", "O -2.95 1.06 -0.16", "Sn -0.97 0.89 -1.15", "O -1.03 2.92 -0.04", "Sn 2.52 0.95 -1.12"], "next_states_found": [{"higher_by_eV": {"HSE06": 1.88}, "net_spin_μB": 1, "structure": "One Cu lies 1.50 Å beyond the sheet's outer plane of atoms, in line with a site of Sn on the sheet's far side along the normal, with 4 Sn at 2.60, 2.74, 3.05 and 3.07 Å. Of the host's atoms, these have drawn apart: O–Sn from 2.22 to 3.41 Å and O–Sn from 2.22 to 3.42 Å."}]}], "run_times": ["r²SCAN+rVV10 single point in our DFT code (64 atoms): 26 s on 4 vCPUs (AMD EPYC).", "r²SCAN+rVV10 rough relaxations of the search, up to eight in turn, in our DFT code, 15 runs (65 atoms): 123 to 4,787 s each on 4 vCPUs (AMD EPYC 9755).", "relaxations with a learned potential, and not DFT (65 atoms): 8 s on one shared H100.", "r²SCAN+rVV10 single point in our DFT code, 7 runs (100 to 101 atoms): 32 to 180 s each on 16 vCPUs (AMD EPYC, AMD EPYC 9755).", "r²SCAN+rVV10 relaxation in our DFT code, 10 runs (101 atoms): 136 to 508 s each on 16 vCPUs (AMD EPYC 9755, Intel Xeon 6975P-C).", "HSE06 single point in our DFT code (100 atoms): 16 s on one H200.", "HSE06 relaxation in our DFT code, 17 runs (101 atoms): 13 to 76 s each on one H100.", "HSE06 search for a lower electronic state in our DFT code, 5 runs (101 atoms): 34 to 42 s each on one H100.", "r²SCAN+rVV10 search for a lower electronic state in our DFT code, 7 runs (101 atoms): 292 to 410 s each on 16 vCPUs (AMD EPYC 9755).", "screened hybrid single point in our DFT code (100 atoms): 31 s on one H200.", "screened hybrid single point with a search for a lower electronic state in our DFT code, 5 runs (101 atoms): 46 to 118 s each on one H100.", "rev-vdW-DF2 single point in our DFT code (100 atoms): 28 s on 16 vCPUs (AMD EPYC).", "rev-vdW-DF2 relaxation with a search for a lower electronic state in our DFT code, 5 runs (101 atoms): 143 to 1,286 s each on 16 vCPUs (AMD EPYC 9755).", "r²SCAN+rVV10 spin–orbit single point in our DFT code (100 atoms): 14 s on one H100.", "r²SCAN+rVV10 spin–orbit single point with a search for a lower electronic state in our DFT code, 5 runs (101 atoms): 18 to 28 s each on one H100."]}